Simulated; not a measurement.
{"formula": "Li2La2Ti3O10", "space_group": "I4/mmm", "property": "dielectric response", "method": {"name": "r²SCAN perturbation theory, at 0 K", "program": "dft", "known_error": "In our tests against measurements, in r²SCAN, electronic permittivities over 5, in transition metals' compounds, were typically 16% too high (12 crystals), and static ones over 40 were from 6 to 130% too high, the largest worst (8, mostly measured at room temperature)."}, "notes": ["The indices and the reflectance, at normal incidence, hold well below the gap and above the vibrations, and the polarisability is by Clausius and Mossotti's relation. A single permittivity is a mean over directions, and the single index and the reflectance follow from the mean electronic permittivity. The principal indices are listed lowest first, and the birefringence is their spread.", "Tensors have x along a and y in the plane of a and b, and a Born tensor is that of the atom at its site's listed position, with a row for each direction of the field. An element's sites are numbered in the structure's order.", "The listed frequencies are harmonic, at Γ and transverse, with each degenerate set given once. Stability away from Γ wasn't calculated.", "The remaining notes are on the crystal's structure and ground state.", "The gap in r²SCAN is typically 20 to 30% too narrow, by our tests."], "values": {"static_permittivity": 107, "electronic_permittivity": 5.05, "ionic_permittivity": 102, "refractive_index": 2.25, "principal_refractive_indices": [2.169, 2.285, 2.285], "birefringence": 0.116, "reflectance_below_the_gap": 0.148, "electronic_polarisability_Å3_per_formula_unit": 26.8, "static_permittivity_tensor": [[146, 0, 0], [0, 146, 0], [0, 0, 27.1]], "electronic_permittivity_tensor": [[5.22, 0, 0], [0, 5.22, 0], [0, 0, 4.7]], "born_charges_e": [{"site": "Li", "mean": 1.19, "tensor": [[1.02, 0, 0], [0, 1.02, 0], [0, 0, 1.54]]}, {"site": "La", "mean": 4.09, "tensor": [[4.37, 0, 0], [0, 4.37, 0], [0, 0, 3.53]]}, {"site": "Ti1", "mean": 6.18, "tensor": [[6.76, 0, 0], [0, 6.76, 0], [0, 0, 5.03]]}, {"site": "Ti2", "mean": 5.55, "tensor": [[5.76, 0, 0], [0, 5.76, 0], [0, 0, 5.14]]}, {"site": "O1", "mean": -3.09, "tensor": [[-2.14, 0, 0], [0, -5.43, 0], [0, 0, -1.69]]}, {"site": "O2", "mean": -2.84, "tensor": [[-2.51, 0, 0], [0, -2.51, 0], [0, 0, -3.48]]}, {"site": "O3", "mean": -2.22, "tensor": [[-1.32, 0, 0], [0, -1.32, 0], [0, 0, -4.02]]}, {"site": "O4", "mean": -2.89, "tensor": [[-2.19, 0, 0], [0, -4.73, 0], [0, 0, -1.76]]}], "infrared_active_frequencies_cm-1": [70, 127, 158, 181, 190, 212, 222, 273, 276, 382, 461, 505, 543, 587, 595, 825], "permittivity_that_each_adds": [74.8, 0.02, 4.14, 5.53, 0.07, 4.9, 5.15, 1.87, 2.28, 0.84, 0.09, 0.34, 0.33, 0.42, 0.59, 0.1], "other_optical_frequencies_cm-1": [66, 111, 158, 204, 221, 224, 247, 301, 303, 322, 367, 438, 506, 546, 673, 854], "highest_polar_longitudinal_frequency_cm-1": 888}, "structure": {"cell": {"a": 3.851, "c": 26.351}, "sites": [["Li", "4d", 0, 0.5, 0.25], ["La", "4e", 0, 0, 0.4183], ["Ti", "2a", 0, 0, 0], ["Ti", "4e", 0, 0, 0.1591], ["O", "4c", 0, 0.5, 0], ["O", "4e", 0, 0, 0.0731], ["O", "4e", 0, 0, 0.2261], ["O", "8g", 0, 0.5, 0.144]], "relaxed_in": "r²SCAN", "starting_structure": "a calculated one from the Materials Project"}, "ground_state": {"method": "r²SCAN", "program": "dft", "energy_above_hull_meV_per_atom": 15, "magnetic_order": "none"}, "notes_on_the_results": {"notes": ["Of the 102 that the ions add to the mean permittivity, 74.8 comes from the vibration at 70 cm⁻¹ (kinetic energy 68% O and 30% La). The polar vibrations' mean frequency, weighted by what each adds and taken over inverse squares, is 80 cm⁻¹.", "The lowest optical vibration's kinetic energy is 83% La and 11% Ti, and the highest one's 73% O and 27% Ti.", "The structure's symmetry forbids piezoelectricity."]}, "run_times": {"this_property": ["r²SCAN DFPT Γ-point phonons, permittivity and Born charges with their ground state (17 atoms, 81 k-points, further k-points of its own for the field's response): 31 s on 16 vCPUs (AMD EPYC).", "r²SCAN DFPT Γ-point phonons with their ground state (17 atoms, 288 k-points): 63 s on 16 vCPUs (AMD EPYC).", "Together these used 25 vCPU-minutes."]}}